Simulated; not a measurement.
{"formula": "Ag6Au2Sb", "space_group": "Immm", "property": "Mössbauer parameters", "of": {"nucleus": "197Au"}, "method": {"name": "r²SCAN", "program": "dft", "known_error": "Those of linear gold(I) were 11 to 38% too small, and those of square-planar gold(III) up to 1.9 mm/s off, most of all where the measured one is near zero."}, "notes": ["Spin–orbit coupling is left out, which can move the gradients at and beside Au and Sb. In our tests it moved some heavy elements' by next to nothing, and Bi's in Bi₂Se₃ by over half."], "structure": {"cell": {"a": 3.024, "b": 8.77, "c": 12.429}, "sites": [["Ag", "4g", 0, 0.3372, 0], ["Ag", "8l", 0, 0.3305, 0.3277], ["Au", "4i", 0, 0, 0.3366], ["Sb", "2a", 0, 0, 0]], "relaxed_in": "r²SCAN", "starting_structure": "a calculated one from the Alexandria database"}, "values": {"sites": {"Au": {"isomer_shift_mm_per_s": null, "quadrupole_splitting_mm_per_s": 0.31, "Vzz_1e21_V_per_m2": 2.86, "asymmetry": 0.22, "Vzz_axis": "along c"}}}, "ground_state": {"method": "r²SCAN", "program": "dft", "energy_above_hull_meV_per_atom": 62, "magnetic_order": "none"}, "notes_on_the_results": {"notes": ["The parameters are for atoms at rest. Velocities are for the γ ray of 77.3 keV. The splitting has the sign of eQVzz, for the ground level's tabulated quadrupole moment Q of +547 mb (Stone, IAEA, INDC(NDS)-0833, 2021).", "At Au the isomer shift comes out as +0.87 mm/s.", "At Au, a coarser mesh of k-points changes the quadrupole splitting by 0.05 mm/s.", "By Löwdin's projections in the DFT code, Au's d orbitals hold 9.81 electrons, and dxy + dx²−y² − (dxz + dyz)/2 − dz² is −0.01, with z along the axis of Vzz. These counts move charge from anions to cations, so they compare only between sites with like neighbours, and to about 0.03 electron. A positive imbalance makes Vzz more positive, but uneven p orbitals, which aren't counted, often outweigh it.", "The isomer shift is against a source in Pt, from the density at the nucleus by a straight line that is fitted to the measured shifts of 12 sites. It misses those by nearly a fifth of their range, so the shift isn't given as a value."]}, "run_times": {"this_property": ["r²SCAN single point with electric field gradients (9 atoms, 3,000 k-points): 42 s on 16 vCPUs (Intel Xeon).", "r²SCAN single point with electric field gradients on a coarser k-mesh as a check (9 atoms, 1,152 k-points): 61 s on 4 vCPUs (Intel Xeon).", "r²SCAN single point (9 atoms, 576 k-points): 37 s on 4 vCPUs (AMD EPYC).", "Together these used 18 vCPU-minutes."]}}